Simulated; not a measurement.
{"formula": "Au2GaSb", "space_group": "R3m", "property": "relaxed structure and formation energy", "method": {"name": "r²SCAN", "program": "dft", "known_error": "On compounds other than oxides and halides in our tests, it missed measured formation enthalpies by 0.06 eV per atom and volumes by 1.6% on average. Its competing phases and elements may have used any of our builds. Put on one zero, their energies agreed within 0.13 meV per atom in nine of ten, but about one magnetic run in fifty ended in another state."}, "notes": ["A learned potential took the relaxation's first steps, and DFT finished it. No distortion of lower symmetry was looked for, except any that an order of spins or orbitals brings, so the crystal may be unstable against one.", "The values with spin–orbit coupling rest on a further run, with no atom moved. All the others leave it out.", "The hull is built from a list of measured and predicted phases of these elements, in the same method. Most of those were relaxed by a learned potential and then loosely by DFT, which in a few left the potential's cell as it was.", "In our tests the cohesive energies of 22 transition metals missed by 0.4 eV per atom on average, and a compound carries its elements' errors in proportion.", "The states at the Fermi level are averaged over about 0.1 eV.", "A label such as Au1 counts that element's sites, in the structure's order.", "The formation energy is relative to fcc Au, α-Ga and rhombohedral Sb.", "Our list of phases has no other structure of this formula, so none was compared."], "structure": {"cell": {"a": 3.931, "c": 19.135}, "sites": [["Au", "3a", 0, 0, 0], ["Au", "3a", 0, 0, 0.1481], ["Ga", "3a", 0, 0, 0.4049], ["Sb", "3a", 0, 0, 0.576]], "relaxed_in": "r²SCAN", "before_relaxation": {"source": "a calculated one from the Alexandria database", "space_group": "R3m", "cell": {"a": 3.958, "c": 19.491}, "sites": [["Au", "3a", 0, 0, 0], ["Au", "3a", 0, 0, 0.1493], ["Ga", "3a", 0, 0, 0.405], ["Sb", "3a", 0, 0, 0.576]]}}, "values": {"formation_energy_eV_per_atom": -0.07, "energy_above_hull_meV_per_atom": 69, "cohesive_energy_eV_per_atom": 3.13, "band_gap_eV": 0.0, "states_at_fermi_level_per_eV_per_atom": 0.34, "unenhanced_sommerfeld_coefficient_mJ_per_K2_per_mol_of_atoms": 0.8, "density_g_per_cm3": 11.39, "volume_Å3_per_atom": 21.34, "magnetic_order": "none", "formation_energy_with_spin_orbit_eV_per_atom": -0.074, "band_gap_with_spin_orbit_eV": 0.0, "states_at_fermi_level_with_spin_orbit_per_eV_per_atom": 0.35, "dimensions_of_bonding": 3, "is_polar": true, "nearest_neighbours_Å": {"Au–Ga": 2.65, "Au–Sb": 2.86}, "neighbours": {"Au1": "3 Ga at 2.65 Å, 1 Au at 2.83 Å and 3 Sb at 2.86 Å", "Au2": "3 Ga at 2.70 Å, 1 Au at 2.83 Å and 3 Sb at 2.90 Å", "Ga": "6 Au (3 at 2.65 and 3 at 2.70 Å) [distorted trigonal prism]", "Sb": "6 Au (3 at 2.86 and 3 at 2.90 Å)"}, "shortest_distances_of_other_pairs_Å": {"Ga–Sb": 3.27, "Ga–Ga": 3.93, "Sb–Sb": 3.93}, "lowest_mixture_of_other_formulas": [{"formula": "Au3Ga2", "space_group": "Pnma", "share_of_atoms": 0.625, "formation_energy_eV_per_atom": -0.187, "structure_is_from": "Alexandria"}, {"formula": "AuSb2", "space_group": "Pa-3", "share_of_atoms": 0.375, "formation_energy_eV_per_atom": -0.059, "structure_is_from": "the Materials Project"}], "energy_above_that_mixture_meV_per_atom": 69}, "notes_on_the_results": {"notes": ["No lower state came from starting with parallel spins."]}, "run_times": {"relaxation_and_ground_state": ["The learned potential PET-MAD, first guess at the structure, which DFT may not use (4 atoms): 15 s on 4 vCPUs (AMD EPYC).", "r²SCAN single point, 4 runs (4 atoms): from 6 s (392 k-points, light settings) to 8 s (392 k-points, spin-polarised, light settings) on 4 vCPUs (AMD EPYC), summing to 30 s.", "r²SCAN relaxation (4 atoms, 500 k-points, 5 steps): 18 s on 4 vCPUs (AMD EPYC).", "r²SCAN relaxation (4 atoms, 2,916 k-points, 5 steps): 17 s on 16 vCPUs (AMD EPYC).", "r²SCAN single point with band energies (4 atoms, 500 k-points, bands at 266 k-points): 15 s on 4 vCPUs (AMD EPYC).", "r²SCAN single point with density of states (4 atoms, 1,728 k-points): 20 s on 4 vCPUs (AMD EPYC).", "r²SCAN+SOC single point with density of states (4 atoms, 1,728 k-points): 21 s on 16 vCPUs (AMD EPYC).", "Together these used 17 vCPU-minutes."]}}